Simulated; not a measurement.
{"formula": "YHfCu10", "space_group": "Pmmm", "property": "optical response and colour of a metal", "method": {"name": "r²SCAN", "program": "dft", "known_error": "In our tests on 21 metals, its reflectance near 633 nm missed the measured one by 4 percentage points in the median, but by 19 to 28 in copper, TiN and AuAl₂, and in an earlier test by 38 in VN."}, "notes": ["The spectrum is that of independent particles, without local fields or spin–orbit coupling. The free electrons' damping isn't calculated, but taken as 0.1 eV. The transitions between bands are smeared by 0.1 eV, and their lifetimes, which would smooth peaks and dips, are left out.", "A reflectance is a flat surface's at normal incidence, and the colour is that of its mirror reflection in daylight. They and ε are means over polarisations. The film is free-standing and has that mean ε, and the sunlight is AM1.5G. The sphere is far smaller than the wavelength, and a value for a range is a mean over photon energy.", "r²SCAN puts the filled d bands of Cu too high, so any transitions from them begin too low, in a true metal by some tenths of an eV.", "The lowest plasmon is taken as the first energy at which ε₁ rises through zero with an ε₂ under 2, or under 5 if that zero is sharp. The strongest peak of energy loss can lie far higher. Over 8 eV ε₁ often grazes zero, so the plasmon can be many eV wide, and another zero could have counted. Its energy hasn't been tested against measurement."], "values": {"unscreened_plasma_energy_of_free_electrons_eV": 5.1, "least_unscreened_plasma_energy_over_polarisations_eV": 4.26, "polarisation_of_plasmon_and_onset": "along a", "lowest_plasmon_eV": 13.1, "interband_onset_eV": null, "reflectance_percent": {"450 nm": 51, "550 nm": 59, "633 nm": 65, "650 nm": 66}, "permittivity_at_633_nm": {"ε1": -8.7, "ε2": 12}, "interband_ε2": {"0.5 eV": 95, "0.75 eV": 71, "1 eV": 37, "1.25 eV": 22, "1.5 eV": 16, "2 eV": 12, "3 eV": 9.7, "5 eV": 6.3}, "plasmonic_quality_−ε1/ε2_at_633_nm": 0.71, "colour_CIELAB": {"L*": 82, "a*": 2, "b*": 8, "C*": 8}, "sunlight_absorbed_by_an_opaque_piece_percent": 30, "daylight_through_a_10_nm_film_percent": 34, "width_of_hyperbolic_range_eV": 0.0, "absorption_of_a_small_sphere_in_water_um2_per_um3": {"400 to 700 nm": 24, "700 to 1350 nm": 3.7}, "mean_interband_ε2_from_800_to_2500_nm": 45}, "structure": {"cell": {"a": 4.045, "b": 4.887, "c": 8.494}, "sites": [["Y", "1a", 0, 0, 0], ["Hf", "1g", 0, 0.5, 0.5], ["Cu", "1d", 0.5, 0, 0.5], ["Cu", "1f", 0.5, 0.5, 0], ["Cu", "2q", 0, 0, 0.3402], ["Cu", "2r", 0, 0.5, 0.1754], ["Cu", "4v", 0.5, 0.2543, 0.2576]], "relaxed_in": "r²SCAN", "starting_structure": "a calculated one from the Alexandria database"}, "ground_state": {"method": "r²SCAN", "program": "dft", "energy_above_hull_meV_per_atom": 54, "magnetic_order": "none"}, "notes_on_the_results": {"notes": ["The free electrons' plasma energy is 5.10 eV (6.4 along a, 4.3 along b and 4.4 along c). The plasmon is given for light polarised along a, where the crystal conducts best. That polarisation's ε₁ first rises through zero at 6.33 eV, but with an ε₂ of 3.6 that is too damped to count as a plasmon. With such a loss a zero counts only if its width is under a fifth of its energy, and this one's width is 1.47 eV. The lowest zero that is sharp, or has little loss, is the plasmon at 13.10 eV.", "For light polarised along a, the ε₂ of the transitions between bands is already over 1 at 0.3 eV, the lowest energy that is looked at, so no onset is given. A clear window, in which it stays under 1 just above the plasmon, is looked for only where the plasmon lies under 5 eV.", "At 633 nm, by axis, ε is −11 + 7.9i along a, −7.0 + 15i along b and −7.9 + 14i along c. Depending on the polarisation, it reflects 73% along a, 60% along b and 62% along c, a contrast of 13 points.", "The absorption of a small sphere of it in water has no strong, clear peak between 0.5 and 5 eV, but rises to 77 μm² per μm³ by 5 eV. The sphere's plasmon needs ε₁ near −3.5 and a small ε₂.", "From 6.33 eV to 6.46 eV, ε₁ is negative for one polarisation and positive for another. But to count as hyperbolic it has to be larger in size than ε₂ in both, and no such range is 0.05 eV wide. Within that stretch it comes nearest at 6.40 eV, where ε is 0.27 + 4.1i along a, −3.1 + 4.7i along b and −3.0 + 4.5i along c."]}, "run_times": {"this_property": ["r²SCAN single point with independent-particle optics (12 atoms, 378 k-points, 189-point k-mesh for the optics, 180 bands, k·p interpolation between the k-points): 97 s on 4 vCPUs (AMD EPYC)."]}}